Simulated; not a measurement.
{"formula": "BaAg2SiTe2S2", "space_group": "C2", "property": "Bader charges", "method": {"name": "r²SCAN+rVV10, with Bader's analysis of the density", "program": "our DFT code", "known_error": "In our tests on over 100 crystals, our DFT code's and VASP's mean charges of an element differed by 0.01 e in the median, and by about 0.3 e at most, in perchlorates, where our DFT code's match a calculation with all the electrons."}, "notes": ["Sites are numbered by element in the order of the structure's list, and are given only where an element's atoms differ by 0.05 e or more.", "A Bader charge is not an oxidation state: in a salt it's usually smaller, and in an alloy it also counts how the atoms share the space.", "Our own script averages the atoms' charges, and gives any maximum of the density on a bond between two like atoms of a non-metal or metalloid to those atoms.", "The values leave out spin–orbit coupling.", "The remaining notes are on the crystal's structure and ground state.", "r²SCAN+rVV10 puts Cu's and Ag's filled d levels too high, so such a compound's gap is typically 0.6 to 1.1 eV too narrow, and can close."], "values": {"mean_charges_e": {"Ag": 0.24, "Ba": 1.47, "Si": 1.93, "Te": -0.65, "S": -1.29}, "charges_of_unlike_sites_e": {"Ag1": 0.31, "Ag2": 0.18}, "mean_basin_volumes_Å3": {"Ag": 21.9, "Ba": 27.1, "Si": 9.8, "Te": 37.0, "S": 29.4}}, "structure": {"cell": {"a": 9.589, "b": 8.264, "c": 7.206, "beta": 131.65}, "sites": [["Ag", "2a", 0, 0, 0], ["Ag", "2a", 0, 0.3542, 0], ["Ba", "2b", 0, 0.6373, 0.5], ["Si", "2b", 0, 0.1102, 0.5], ["Te", "4c", 0.2089, 0.2832, 0.887], ["S", "4c", 0.1774, 0.9712, 0.4855]], "relaxed_in": "r²SCAN+rVV10", "starting_structure": "a calculated one from the Open Quantum Materials Database"}, "ground_state": {"method": "r²SCAN+rVV10", "program": "our DFT code", "energy_above_hull_meV_per_atom": 72, "magnetic_order": "none"}, "run_times": {"this_property": ["Our DFT code, r²SCAN+rVV10 single point with Bader charges (8 atoms, 180 k-points): 46 s on 4 vCPUs (AMD EPYC)."]}}